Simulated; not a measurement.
{"formula": "K2YNpTe4", "space_group": "P2/m", "property": "effective masses", "method": {"name": "r²SCAN+rVV10 without spin–orbit coupling or phonons, as the bare bands' conductivity masses, averaged over each edge's carriers at 300 K", "program": "The DFT code and BoltzTraP2 26.3.1", "known_error": "We have no test on magnets or on f bands, whose masses depend strongly on the functional."}, "notes": ["A carrier's mass is the harmonic mean over directions.", "The distance to the next band is the least at one k-point, among the states within 0.1 eV of the edge.", "The moments are held in their order, which a real crystal may have lost at 300 K. Another order, even of nearly the same energy, can halve or double a heavy mass.", "In reality an actinide's 5f bands are much changed by spin–orbit coupling and by correlation, which are left out, so the figures for any edge that is made of them are only a rough guide.", "The remaining notes are on the crystal's structure and ground state.", "A partly filled 5f shell has several states in r²SCAN, and a calculation can end in one that is up to 0.1 eV per atom above the lowest, with another gap and another ranking of the magnetic orders.", "The ground state's moments on neptunium are the spins alone, without the orbital moments that spin–orbit coupling brings. The real moments on neptunium, and their order, may be quite different, or they may vanish.", "With moments on an open 5f shell, the gap in r²SCAN+rVV10 was typically one to two thirds of HSE06's in our tests, both without spin–orbit coupling, which may narrow them.", "With spin–orbit coupling a gap in r²SCAN+rVV10 is usually too narrow, so it needn't be nearer the real one than the gap without.", "r²SCAN+rVV10 can choose the wrong magnetic order, or give one to a crystal that really has none."], "caution": "The crystal's structure or ground state is in some doubt; see the notes after the results.", "structure": {"cell": {"a": 7.832, "b": 4.529, "c": 8.512, "beta": 107.94}, "sites": [["K", "1a", 0, 0, 0], ["K", "1e", 0.5, 0.5, 0], ["Y", "1f", 0, 0.5, 0.5], ["Np", "1g", 0.5, 0, 0.5], ["Te", "2m", 0.2323, 0, 0.7133], ["Te", "2n", 0.2561, 0.5, 0.2846]], "relaxed_in": "r²SCAN+rVV10", "starting_structure": "a calculated one from the Alexandria database"}, "values": {"electron_mass_mₑ": 0.58, "electron_masses_by_direction_mₑ": {"along b": 0.48, "at 4° from a": 0.55, "at 4° from the normal to the ab plane": 0.78}, "electron_density_of_states_mass_mₑ": 1.2, "effective_density_of_conduction_states_at_300_K_per_cm3": 3.3e+19, "distance_to_the_next_conduction_band_of_its_spin_eV": 0.0, "hole_mass_mₑ": 1.8, "hole_masses_by_direction_mₑ": {"at 8° from a": 1.0, "along b": 2.4, "at 8° from the normal to the ab plane": 4.8}, "hole_density_of_states_mass_mₑ": 2.2, "effective_density_of_valence_states_at_300_K_per_cm3": 7.9e+19, "distance_to_the_next_valence_band_of_its_spin_eV": 0.0}, "ground_state": {"method": "r²SCAN+rVV10", "program": "dft", "energy_above_hull_meV_per_atom": 0, "magnetic_order": "antiferromagnetic", "kind_of_order_is_decided_in_this_method": false}, "notes_on_the_results": {"notes": ["The magnetic cell is twice as large as the crystal's primitive cell. That folds the bands, so the next band can be the same one, brought from another wavevector.", "The remaining notes are on the crystal's structure and ground state.", "Its orders lie further apart than couplings of spins could put them, mostly by their fillings of the 5f orbitals, so the order is in doubt."]}, "run_times": {"this_property": ["r²SCAN+rVV10 single point with band energies, 6 runs (16 atoms, 64 k-points, spin-polarised): from 3.0 min (bands at 40 k-points) to 12 min (bands at 320 k-points) on 16 vCPUs (Intel Xeon), summing to 38 min.", "BoltzTraP2, band interpolation and Boltzmann transport (16 atoms, 16 bands, 773 irreducible k-points): 25 s on 4 vCPUs (AMD EPYC).", "Together these used 10 vCPU-hours."]}}